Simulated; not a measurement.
{"formula": "RaNi2F6", "space_group": "P-31m", "property": "magnetic ground state among collinear orders", "method": {"name": "r²SCAN+U (U = 2.4 eV on Ni)", "program": "dft", "known_error": "On oxides and halides with a U in our tests, it told rightly whether a magnet has a net moment or is an antiferromagnet in 158 of 184, missed measured ordered moments by 0.3 μB on average, and gave an order to 10 of 11 that really have none."}, "notes": ["The moments are spins alone, and a site's is that within a sphere whose radius is about 0.4 of its atom's shortest bond.", "The values with spin–orbit coupling rest on a further run, with no atom moved and the spins started along c. All the others leave it out.", "Nearly all the compounds of Ra from which the hull is built are copies of like elements' compounds, so a missing competing phase is likelier than usual.", "In our tests on five chlorides and bromides, the gap in r²SCAN with a U was up to 1.5 eV too narrow. We have tested no fluoride, whose gap may be several eV too narrow."], "caution": "Some of these results are doubtful; see the notes after them.", "structure": {"cell": {"a": 5.337, "c": 5.768}, "sites": [["Ra", "1a", 0, 0, 0], ["Ni", "2d", "1/3", "2/3", 0.5], ["F", "6k", 0.3797, 0, 0.3044]], "relaxed_in": "r²SCAN+U (U = 2.4 eV on Ni)", "starting_structure": "a guess, made by putting other elements into another crystal's structure, with its cell estimated from like compounds, by learned potentials and a fit to DFT's volumes"}, "values": {"magnetic_order": "antiferromagnetic", "kind_of_order_is_decided_in_this_method": false, "net_moment_μB_per_formula_unit": 0.0, "site_moments_μB": {"Ni": [1.75, -1.75]}, "with_spin_orbit": {"sizes_of_spin_moments_μB": {"Ni": 1.75}}, "without_it_on_the_same_k_points": {"sizes_of_spin_moments_μB": {"Ni": 1.75}}, "list_of_orders": [{"order": "spins opposed in 2/3 of the Ni–Ni pairs at 3.08 Å and all at 5.77 Å", "energy_meV_per_magnetic_atom": -0.2}, {"order": "the ground state's order (spins opposed in all of the Ni–Ni pairs at 3.08 Å and none at 5.77 Å)", "energy_meV_per_magnetic_atom": -0.2}, {"order": "spins opposed in 2/3 of the Ni–Ni pairs at 3.08 Å and none at 5.77 Å", "energy_meV_per_magnetic_atom": -0.2}, {"order": "spins opposed in all of the Ni–Ni pairs at 3.08 Å and all at 5.77 Å", "energy_meV_per_magnetic_atom": -0.2}, {"order": "parallel spins", "energy_meV_per_magnetic_atom": 0}]}, "ground_state": {"method": "r²SCAN+U", "program": "dft", "energy_above_hull_meV_per_atom": 35}, "notes_on_the_results": {"notes": ["By their coarse meshes of k-points, the list's energies can be several meV off.", "The lowest orders that were compared lie within 1 meV per magnetic atom of each other, so in this method the crystal would order only below about 10 K, if at all, unless other pairs of spins couple more strongly.", "The magnetic order is undecided, since the lowest states are too close to rank with confidence. One of them has a net moment of 4.0 μB per formula unit, and the values are for another. Spins are opposed in all of the Ni–Ni pairs at 3.08 Å. The spins form alternating (100) layers, 1.5 to 3.1 Å apart.", "This is the lowest state found from 14 collinear starts. The list's distances and energies, per Ni, are from rougher runs with fewer k-points, on the structure relaxed from parallel spins. With the full k-points, and relaxed only where that promised a gain, this state lies 0.2 meV per Ni below parallel spins. Relaxing this order promised next to no gain, so its structure is the one to which the parallel start relaxed. The gap depends on the order: in r²SCAN+U and on the same k-points, another state, with a net moment of 4.0 μB per formula unit, has a gap that is 0.28 eV narrower. The list leaves out further states, from −0.2 up."]}}